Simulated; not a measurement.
{"formula": "KBOF2", "space_group": "P2_1/c", "property": "point defect", "of": {"defect": "S on F's site", "site": ["F", "4e", 0.0896, 0.7152, 0.3665]}, "method": {"name": "r²SCAN supercell at one k-point, searched from several starting structures in PBEsol, relaxed in VASP, given its energies by single points in our DFT code, corrected for its size, and set against HSE06's band edges", "program": "VASP 6.6.1 for the supercells' structures, with our DFT code for their energies, our DFT code for the band edges and the permittivity, and pydefect 0.10.1 for the correction", "known_error": "Twenty-four acceptors' levels were 0.26 eV from measured ones on average, and mostly too deep; formation energies were 0.5 eV off for Schottky and Frenkel pairs, nearly all in halides, and a like calculation of neutral oxygen vacancies was 0.8 eV off. All those tests but the oxygen vacancies' had VASP's energies for the supercells, and not our DFT code's. The cells weren't relaxed again in our DFT code, which would usually change the energies only slightly. A capture's relaxation and emission peak are more sensitive to that."}, "notes": ["The remaining notes are on the crystal's structure and ground state.", "The gap in r²SCAN is typically 20 to 30% too narrow, by our tests."], "caution": "Some of these results are doubtful; see the notes after them.", "values": {"host_band_gap_eV": 8.11, "stable_charges": [3, 2, 1, 0, -1], "transition_levels": [{"charges": "+3/+2", "above_valence_band_eV": null, "below_conduction_band_eV": null}, {"charges": "+2/+1", "above_valence_band_eV": 1.46, "below_conduction_band_eV": 6.65}, {"charges": "+1/0", "above_valence_band_eV": 2.43, "below_conduction_band_eV": 5.68}, {"charges": "0/-1", "above_valence_band_eV": 3.79, "below_conduction_band_eV": 4.32}], "formation_energy_with_fermi_level_at_valence_band_top_eV": {"+3": null, "+2": -1.82, "+1": -0.36, "0": 2.07, "-1": 5.85}, "formation_energy_with_fermi_level_in_mid_gap_eV": 1.8, "growth_for_these_energies": {"favours_the_defect": "most", "chemical_potentials_from_elements_at_0_K_eV": {"S": -0.1, "F": -3.92}, "in_equilibrium_with": ["solid K₂S₃ from the Materials Project", "solid K₅B₁₉O₃₁ from the Materials Project", "solid KBS₂ from the Materials Project", "solid K₂B₂S₇ from the Materials Project"]}, "unpaired_electrons": {"+3": null, "+2": 1, "+1": 0, "0": 1, "-1": 0}, "capture_of_a_carrier": {"charge_before": 0, "captures": "electron", "zero_phonon_line_eV": 4.32, "relaxation_energy_eV": 1.37, "mean_phonon_energy_meV": 78, "huang_rhys_factor": null, "classical_barrier_to_nonradiative_capture_eV": null, "emission_peak_if_radiative_eV": 2.95, "emission_width_at_300_K_eV": 0.81}}, "structure": {"cell": {"a": 9.732, "b": 6.919, "c": 15.077, "beta": 128.7}, "sites": [["K", "4e", 0.1039, 0.0928, 0.431], ["K", "4e", 0.2852, 0.5664, 0.5823], ["K", "4e", 0.347, 0.7163, 0.8527], ["B", "4e", 0.0844, 0.1476, 0.1762], ["B", "4e", 0.2859, 0.1079, 0.6913], ["B", "4e", 0.346, 0.2332, 0.8654], ["O", "4e", 0.1414, 0.2386, 0.6256], ["O", "4e", 0.1999, 0.1392, 0.2967], ["O", "4e", 0.3576, 0.0828, 0.8062], ["F", "4e", 0.051, 0.549, 0.6313], ["F", "4e", 0.0896, 0.7152, 0.3665], ["F", "4e", 0.2292, 0.5818, 0.1357], ["F", "4e", 0.3431, 0.1514, 0.9531], ["F", "4e", 0.421, 0.1662, 0.6827], ["F", "4e", 0.4902, 0.6547, 0.0692]], "relaxed_in": "r²SCAN", "starting_structure": "a measured one from the Crystallography Open Database"}, "ground_state": {"method": "r²SCAN", "program": "our DFT code", "energy_above_hull_meV_per_atom": 0, "magnetic_order": "none"}, "notes_on_the_results": {"notes": ["Charges from +3 to −1 were calculated, in a supercell of 120 atoms whose images lie 11.9 Å apart. There, at one mean-value k-point, away from Γ, VASP relaxed 17 defect structures with PBEsol, and then, with r²SCAN, the best at each charge that the defect held. A relaxation stops, often at its first step in the second functional, once it is predicted to gain under 4 meV more in the first or 8 meV in the second, and that gain is counted. One that runs out of steps may have up to 50 meV left. The size correction (after Kumagai and Oba) uses a static permittivity of 4.8 to 5.6 by axis. Of three sites it is on the one that is lowest at a charge of −1, by 0.02 and 0.16 eV in PBEsol. Its other charges were started only there, and on another site its levels may differ. Of the six sites that F has, only three were calculated.", "Aligned by the mean electrostatic potential, HSE06's valence-band top lies 0.93 eV below r²SCAN's, and its conduction-band bottom 0.23 eV above r²SCAN's, whose gap is 6.96 eV with the supercell's settings. Unless it is said below, a deep level stays put while those edges move, so its depth changes by that edge's shift.", "The formation energies and levels are from single points in our DFT code with r²SCAN, at the same k-point, on the structures that VASP relaxed: the perfect cell's and the defect's at charges of +3, +2, +1, 0 and −1. The elements' energies are our DFT code's too, as the chemical potentials are. The structures, the spins, the orbitals that decide which states count and the relaxation that follows a capture are VASP's. So are r²SCAN's own gap and band edges above, and the energy by which the perfect crystal traps a carrier, which therefore compares only roughly with the energies here.", "At a charge of −1, it has 1 B at 1.86 Å, where F had 1 B at 1.46 Å, and lies 0.3 Å off the site. At a charge of 0, with one unpaired electron and 71% of the atoms' spin on one S, it has 1 B at 1.91 Å, where F had 1 B at 1.46 Å, and lies 0.4 Å off the site. At a charge of +1, it has 1 O at 1.77 Å and 1 B at 1.92 Å, where F had 1 B at 1.46 Å, and lies 0.9 Å off the site. At a charge of +2, with one unpaired electron and 74% of the atoms' spin on one S, it has 1 O at 1.68 Å, where F had 1 B at 1.46 Å (of which 1 B is now 3.00 Å away), and lies 1.9 Å off the site, and one O atom has moved 0.7 Å towards the defect's site. At a charge of +3, it has 2 O at 1.66 Å, where F had 1 B at 1.46 Å (of which 1 B is now 2.53 Å away), and lies 1.5 Å off the site, and one O atom has moved 1.4 Å towards the defect's site.", "At a charge of 0 the defect can capture an electron from the conduction-band bottom, which frees 4.32 eV. The atoms then move, by 4.6 amu^½ Å in mass-weighted distance, and give 1.37 eV to phonons, so the emission peaks at 2.95 eV. Of that relaxation, 0.51 eV is the correction for the cell's size, mostly for the ions' polarisation beyond it. The motion and its forces are only those within the cell. By the forces that set off that motion, the phonons' mean energy is 78 meV. That makes the band 0.77 eV wide at half its height in the cold, and 0.81 eV at 300 K. The classical barrier to capture and the Huang–Rhys factor are too sensitive to the small forces that were left on the initial structure to be given. Any error in HSE06's gap passes into these energies. Stiff modes rule the phonons' mean energy, and far softer ones the atoms' motion, so a Huang–Rhys factor made from that energy couldn't be trusted. In our tests in GaN, this method's emission peaks were 0.15 to 0.9 eV too low.", "That near the valence-band top, and at so high a charge, (+3/+2) may not lie in the gap at all, given the error of the correction for the cell's size.", "F₂ and O₂ are taken as no richer than at 1000 K and 1 bar, and all else is at 0 K. With the Fermi level near enough to the valence-band top, or less than 2.26 eV below the conduction-band bottom, its energy is below zero, so it would form until it had pushed the Fermi level back. The supercell's shape and volume were held, and the strain around this S reaches its images, so the formation energies may be too high or too low.", "The size correction reaches 3.1 eV, so the energy at a charge of +3 is less sure. The level (+3/+2) lies inside r²SCAN's own valence band, and would leave the gap if it moved with that edge to HSE06's. By this method, the last hole at a charge of +3 and +2 is bound hardly more deeply, if at all, than one that traps itself in the perfect crystal, which gains 1.57 eV with its self-interaction avoided. So it may belong or pass to the host, and those charges may not be stable. Only the nearest neighbours are listed, so longer bonds may be left out. HSE06 often makes so wide a gap too narrow, by a few tenths of an eV or, in the widest, by over 2 eV, so levels may lie further from one edge or both than is given, and one just inside the true gap may be missed. The edges' error also passes into the formation energies of charged states, and of those with a shallow or localised carrier.", "With two or more holes, this defect may have a lower structure than the search found, since the atoms around it can then bond or move in more ways than were tried. So the values that this is likeliest to change aren't given, and the others are for the structures that were found."]}, "run_times": {"this_property": ["Our DFT code, r²SCAN single point (60 atoms, 12 k-points): 32 s on 4 vCPUs (Intel Xeon Platinum 8375C).", "Our DFT code, HSE06 single point (60 atoms, 8 k-points): 3.5 min on 32 vCPUs (Intel Xeon).", "Our DFT code, r²SCAN single point with band energies (60 atoms, 45 k-points, bands at 4 k-points): 18 s on 16 vCPUs (Intel Xeon).", "Our DFT code, r²SCAN DFPT Γ-point phonons, permittivity and Born charges with their ground state (60 atoms, 12 k-points, further k-points of its own for the field's response): 9 s on one H100 GPU.", "pydefect, finite-size charge corrections, 20 runs: 2 to 3 s each on 4 vCPUs, summing to 45 s.", "Our DFT code, r²SCAN single point, 6 runs (120 atoms, 1 k-point): from 43 s (charged cell) to 1.9 min (spin-polarised) on 4 vCPUs (Intel Xeon), summing to 6.6 min.", "Its runs, timed or not, include those on the perfect crystal, and any on an element, but not those behind its hull of competing phases."]}}